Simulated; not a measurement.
{"formula": "CsSe2", "space_group": "C2/c", "property": "relaxed structure and formation energy", "method": {"name": "r²SCAN+rVV10", "program": "dft"}, "notes": ["A learned potential took the relaxation's first steps, and DFT finished it. No distortion of lower symmetry was looked for, except any that an order of spins or orbitals brings, so the crystal may be unstable against one.", "The hull is built from a list of measured and predicted phases of these elements, in the same method. Most of those were relaxed by a learned potential and then loosely by DFT, which in a few left the potential's cell as it was.", "The states at the Fermi level are averaged over about 0.1 eV.", "The formation energy is relative to bcc Cs and trigonal Se."], "values": {"formation_energy_eV_per_atom": -0.85, "energy_above_hull_meV_per_atom": 10, "cohesive_energy_eV_per_atom": 2.91, "band_gap_eV": 0.0, "states_at_fermi_level_per_eV_per_atom": 0.06, "unenhanced_sommerfeld_coefficient_mJ_per_K2_per_mol_of_atoms": 0.13, "density_g_per_cm3": 4.58, "volume_Å3_per_atom": 35.18, "magnetic_order": "none", "dimensions_of_bonding": 3, "is_polar": false, "nearest_neighbours_Å": {"Se–Se": 2.4, "Cs–Se": 3.71}, "neighbours": {"Cs": "12 Se at 3.71 to 3.98 Å", "Se": "2 Se at 2.40 and 2.62 Å (129° apart) and 6 Cs at 3.71 to 3.98 Å"}, "lowest_mixture_of_other_formulas": [{"formula": "Cs2Se5", "space_group": "P2_12_12_1", "share_of_atoms": 0.583, "formation_energy_eV_per_atom": -0.75, "structure_is_from": "the Materials Project"}, {"formula": "Cs2Se3", "space_group": "Cmc2_1", "share_of_atoms": 0.417, "formation_energy_eV_per_atom": -1.013, "structure_is_from": "the Materials Project"}], "energy_above_that_mixture_meV_per_atom": 10}, "structure": {"cell": {"a": 7.104, "b": 7.102, "c": 8.805, "beta": 108.15}, "sites": [["Cs", "4e", 0, 0.0888, 0.25], ["Se", "8f", 0.0656, 0.4223, 0.9066]], "relaxed_in": "r²SCAN+rVV10", "before_relaxation": {"source": "a calculated one from the Alexandria database", "space_group": "C2/c", "cell": {"a": 7.325, "b": 7.321, "c": 8.928, "beta": 108.59}, "sites": [["Cs", "4e", 0, 0.087, 0.25], ["Se", "8f", 0.0647, 0.4262, 0.9036]]}}, "notes_on_the_results": {"notes": ["Another structure of this formula, one built by analogy with a form of NaSe₂, in space group I-42d, lies 41 meV per atom above the crystal.", "No moments survive from a start with parallel spins.", "It has no gap, as the valence and conduction bands overlap, by at least 0.25 eV."], "on_the_method": {"known_error": "On compounds with a large volume per atom in our tests, it missed measured formation enthalpies by 0.06 eV per atom and volumes by 1.7% on average. Its competing phases and elements may have used any of our builds. Put on one zero, their energies agreed within 0.13 meV per atom in nine of ten, but about one magnetic run in fifty ended in another state."}}, "run_times": {"relaxation_and_ground_state": ["The learned potential PET-MAD, first guess at the structure, which DFT may not use (6 atoms): 15 s on 4 vCPUs (Intel Xeon).", "r²SCAN+rVV10 single point, 3 runs (6 atoms): from 8 s (60 k-points, light settings) to 11 s (60 k-points, spin-polarised, light settings) on 4 vCPUs (Intel Xeon), summing to 29 s.", "r²SCAN+rVV10 relaxation, 3 runs (6 atoms): from 10 s (192 k-points, 7 steps) to 15 s (432 k-points, 5 steps) on 16 vCPUs (AMD EPYC), summing to 37 s.", "r²SCAN+rVV10 single point with band energies, 3 runs (6 atoms, 243 k-points): from 5 s (bands at 50 k-points) to 10 s (bands at 287 k-points) on 16 vCPUs (AMD EPYC), summing to 20 s.", "Together these used 18 vCPU-minutes."]}}